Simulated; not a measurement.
{"formula": "CaAcTcN4", "space_group": "P2_1/m", "property": "refractive index and optical absorption", "method": {"name": "r²SCAN by independent particles, moved to HSE06's gap, without excitons, local fields, phonons or spin–orbit coupling", "program": "dft", "known_error": "In our tests on 54 crystals with direct gaps over 1.2 eV, it missed the refractive index measured below the gap by 3% on average, while Abbe numbers were about a quarter too high, and absorption near the edge was often only half the measured."}, "notes": ["The onsets share the error of HSE06's gap. In our tests on 150 semiconductors to which it gave 1 to 4 eV, HSE06 missed the measured gap by 0.3 eV on average, and was up to about 1 eV too narrow in ionic ones.", "Coordinates of k are in the reciprocal axes of the conventional cell.", "The remaining notes are on the crystal's structure and ground state.", "The gap in r²SCAN is typically 20 to 30% too narrow, by our tests."], "values": {"refractive_index_at_long_wavelengths": 2.54, "electronic_permittivity": 6.44, "refractive_index_at_589_nm": 2.72, "refractive_index_at_589_nm_by_polarisation": {"along b": 2.6, "at 15° from a": 2.73, "at 35° from c": 2.82}, "birefringence_at_long_wavelengths": 0.169, "birefringence_at_589_nm": 0.22, "abbe_number": null, "onset_of_direct_absorption_at_1_per_μm_eV": 3.03, "onset_above_band_gap_eV": 0.5, "onset_of_direct_absorption_at_10_per_μm_eV": 3.38, "direct_absorption_at_589_nm_per_μm": 0, "efficiency_of_an_ideal_solar_cell_0.5_μm_thick_by_direct_absorption_percent": 3.7}, "structure": {"cell": {"a": 5.852, "b": 5.878, "c": 7.142, "beta": 109.3}, "sites": [["Ca", "2e", 0.1906, 0.25, 0.0259], ["Ac", "2e", 0.2818, 0.25, 0.5635], ["Tc", "2e", 0.7471, 0.25, 0.1853], ["N", "2e", 0.5476, 0.25, 0.3334], ["N", "2e", 0.5757, 0.25, 0.9305], ["N", "4f", 0.0485, 0.5099, 0.7488]], "relaxed_in": "r²SCAN", "starting_structure": "a calculated one from the Alexandria database"}, "ground_state": {"method": "r²SCAN", "program": "dft", "energy_above_hull_meV_per_atom": 0, "magnetic_order": "none"}, "notes_on_the_results": {"notes": ["Every transition is moved up by 0.65 eV, which makes the least direct gap 2.66 eV, as in HSE06. The band gap in HSE06 is 2.53 eV, and without phonons nothing is absorbed between the two.", "The transition across r²SCAN's least direct gap, at a point near k = (0.14, 0, 0), is forbidden or nearly so: its Kane energy 2|p|²/m is under 0.01 eV. The first transition at that point whose mean Kane energy is 1 eV or more lies 1.44 eV higher.", "Direct absorption that is under 1 per μm, but can still matter in a thick piece, begins at the least direct gap of 2.66 eV.", "Some polarisation reaches 1 per μm at 3.01 eV, and at 3.26 eV all of them do, a spread of 0.25 eV. The first polarisation lies at 22° from c and the last nearly perpendicular to the bc plane, 73° apart.", "Up to 10 eV, the mean ε₂, smoothed by 0.1 eV, has peaks of 7.6 at 4.1 eV, 8.8 at 5.4 eV and 8.7 at 7.2 eV.", "The mean index rises by 0.1740 from 656 to 486 nm, for an Abbe number of 9.9, which doesn't count, since the crystal absorbs at or near those wavelengths.", "Sunlight (AM1.5G) offers 5.9 mA/cm² above the band gap of 2.53 eV, of which a film 500 nm thick on a mirror, with no reflection at its front, absorbs 1.8 by direct transitions. With only the radiative loss of a perfect absorber with that gap, a film's efficiency would be 3.7%."]}, "run_times": {"this_property": ["HSE06 single point with band energies (14 atoms, 40 k-points, bands at 7 k-points): 39 s on 16 vCPUs (Intel Xeon).", "r²SCAN single point with independent-particle optics, 2 runs (14 atoms, 72 k-points): 45 s (1 k-point for the optics, 66 empty bands) and 30 min (92 empty bands, k·p interpolation between the k-points) on 4 vCPUs (Intel Xeon).", "Together these used 2.2 vCPU-hours."]}}